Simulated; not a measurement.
{"formula": "C10H4Cl2N2S", "space_group": "P-1", "property": "spin–orbit splittings at the band edges", "method": {"name": "r²SCAN with spin–orbit coupling", "program": "dft", "known_error": "In our tests on 11 semiconductors with no atom heavier than tellurium, r²SCAN's split-off energies were typically 5% under the measured ones (in Carrier and Wei, arXiv:cond-mat/0403409), while its gaps are usually too narrow, and its spin splittings have had only one test against measurement (Sakano et al., arXiv:1205.3005)."}, "notes": ["The bands, and so the gap, were made self-consistent with spin–orbit coupling, with no atom moved.", "The crystal has an inversion, which with time reversal keeps every level twofold, so no band's spins are split.", "Coordinates of k are in the reciprocal axes of the conventional cell."], "caution": "The crystal's structure or ground state is in some doubt; see the notes after the results.", "structure": {"cell": {"a": 6.647, "b": 8.581, "c": 9.459, "alpha": 67.71, "beta": 82.33, "gamma": 70.02}, "sites": [["C", "2i", 0.1525, 0.3066, 0.3436], ["C", "2i", 0.1799, 0.3295, 0.1897], ["C", "2i", 0.1937, 0.0682, 0.6143], ["C", "2i", 0.2032, 0.1337, 0.4499], ["C", "2i", 0.2559, 0.1836, 0.1415], ["C", "2i", 0.262, 0.8857, 0.6707], ["C", "2i", 0.2803, 0.9867, 0.401], ["C", "2i", 0.2865, 0.7505, 0.8172], ["C", "2i", 0.3066, 0.0111, 0.2465], ["C", "2i", 0.3194, 0.8286, 0.5364], ["H", "2i", 0.0949, 0.4193, 0.3808], ["H", "2i", 0.1453, 0.4623, 0.1045], ["H", "2i", 0.2753, 0.2067, 0.0203], ["H", "2i", 0.366, 0.8979, 0.2101], ["N", "2i", 0.355, 0.5821, 0.8428], ["N", "2i", 0.3929, 0.6663, 0.5403], ["S", "2i", 0.4284, 0.5037, 0.7049], ["Cl", "2i", 0.1066, 0.2107, 0.7119], ["Cl", "2i", 0.2173, 0.8094, 0.9784]], "relaxed_in": "r²SCAN+rVV10", "starting_structure": "a measured one from the Crystallography Open Database"}, "values": {"r²SCAN_gap_without_the_coupling_eV": 1.61, "r²SCAN_gap_with_the_coupling_eV": 1.61, "valence_top_at": "zone-boundary point k = (0, 0.5, 0)", "conduction_bottom_at": "zone-boundary point k = (0, 0.5, 0)", "valence_spin_splitting_meV": 0, "valence_spin_splitting_coefficient_α_eV_Å": 0, "conduction_spin_splitting_meV": 0, "conduction_spin_splitting_coefficient_α_eV_Å": 0}, "ground_state": {"method": "r²SCAN+rVV10", "program": "dft", "energy_above_hull_meV_per_atom": 334, "magnetic_order": "none"}, "notes_on_the_results": {"notes": ["Without the coupling, neither edge is a threefold level that lies clear of the other bands, so no split-off energy is given.", "The remaining notes are on the crystal's structure and ground state.", "Its volume ends 7% smaller than in the measured structure from which it began. The calculation leaves out thermal and zero-point expansion.", "In our tests on crystals of molecules, so narrow a gap in r²SCAN+rVV10 was typically 25 to 40% narrower than HSE06's, which may itself be too narrow."]}, "run_times": {"this_property": ["r²SCAN single point, 2 runs (38 atoms): 7 s (24 k-points) and 12 s (112 k-points) on 16 vCPUs (AMD EPYC).", "r²SCAN single point with band energies, 3 runs (38 atoms, 24 k-points): from 10 s (bands at 30 k-points) to 19 s (bands at 90 k-points) on 16 vCPUs (AMD EPYC), summing to 40 s.", "r²SCAN+SOC single point with band energies (38 atoms, 24 k-points, with a search for the band edges over many further k-points): 21 s on 16 vCPUs (AMD EPYC).", "Together these used 21 vCPU-minutes."]}}